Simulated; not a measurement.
{"case": "In in place of Si at the interface of SiO₂ on Si(110), abrupt model", "method": "The results below are calculated by density functional theory, and not measured. Each follows the name of its functional. The learned potential PET-MAD relaxed 291 starting structures. From its lowest, undistorted sites and displacements of the best, r²SCAN in our DFT code (PAW, 500 eV, Gaussian smearing of 0.1 eV) relaxed 39 to 0.02 eV/Å on a shifted 3×3 k-mesh, and gave the listed sites' values on 6×5. The slab has a dipole correction. Its two ends are held, at the distance that PET-MAD's relaxation or else the clean cell gave, unless r²SCAN's stress across it was over 0.3 GPa and so reset that. HSE06, also in our DFT code, ran on the whole cell at r²SCAN's structures. Its value is its difference from r²SCAN on 3×3, added to r²SCAN's. Taking that on 2×2 instead moves the energies and shifts that are given by up to 0.05 eV. For the lower density, only each region's lowest site, and any undistorted rival of a distorted one, were relaxed again by r²SCAN in a wider cell, with spin where they had it and values on 3×3. The meshes leave a change of under about 0.03 eV between the densities unresolved. A site has spin only where a moment is given. Nothing has spin–orbit coupling.", "check_against_measurements": "This method failed its check against measurements: at Si/SiO₂, r²SCAN missed six segregation energies from silicon's interior by 0.46 eV (root mean square), binding all five donors and acceptors 0.4 to 0.5 eV too weakly, and HSE06 did no better. Four energies that involve the oxide's interior put the dopant 2.5 to 4.6 eV too high there, and five potential steps missed measured changes in the band offset, mostly at unknown densities of dopant, by 1.06 eV, against 0.64 eV for guessing no change. No measurement tested the offsets themselves, which site is lowest, or any interface but SiO₂ on Si and on SiC.", "numerical_checks": "In 13 cases at insulators, r²SCAN single points in VASP came within 0.06 eV of our DFT code's for one segregation energy each and any shift, and a finer k-mesh moved those by up to 0.03 eV. A longer search found one lower site for that energy, of N by 0.18 eV, and a form of Se in Si that only a dense sheet can take.", "limits": "This is one ordered interface at 0 K, with one dopant atom in each cell. It has no steps, dislocations, vacancies, clusters or second phases, which can dominate a real sample, and nothing tests whether so much of the dopant would dissolve.", "interface": "Calculated figures here are r²SCAN's, unless another method is named. The slab has 30 Å of Si(110), at r²SCAN's lattice constant (a = 5.444 Å), under 16 Å of SiO₂. The oxide is one small network of SiO₄ tetrahedra, of about 2.2 g/cm³ on average, which stands in for the glass but repeats with the cell. The middle of its widest cage is about 2.9 Å from the nearest atom. No bond dangles, and hydrogen closes both outer faces. The cell has six Si atoms that bond both to O and to the semiconductor, with which they are counted. They lie in one plane, and each has one O neighbour. It is from 176 networks that were annealed by switching bonds under a model of springs. Of the denser ones with this bonding, the learned potential PET-MAD picked and annealed four of low energy, and r²SCAN's energies chose among those. A real interface has many local structures, and this is only one. It was relaxed in r²SCAN with its top free, and its outer atoms at both ends are held from then on. Two dozen coolings of 3 ps with PET-MAD, which began at 700 to 1900 K, all returned to it.", "definitions": "The segregation energy is that of the cell with In on the lowest site found at the interface, less that with it on the lowest found in one side's interior, both in place of Si. It is negative where the dopant prefers the interface, which reaches from about 4.8 Å under the boundary to 3.0 Å over it. The boundary is the height at which Si, below, meets SiO₂. The energies in sites count from that lowest site at the interface. Every cell is neutral and has one dopant, so in an interior too the dopants form a sheet. Its carriers can pass to the other side, 1 to 2 nm away, so that reference isn't a bulk crystal's at a set Fermi level. The shift, or potential step, is the rise that the dopant gives to the bands of SiO₂ against those of Si, from the electrostatic potential at each side's deep atoms. In was also tried in place of O or as an interstitial, with DFT only where the potential put that near the lowest. Sites that replace different atoms are compared at the chemical potentials that the crystals Si and SiO₂ set, which is the oxygen-poor limit, with silica or germania in the quartz form.", "warnings": ["Some of these results are doubtful; see the notes after them."], "dopant_density_in_1e14_per_cm2": 1.59, "segregation_energy_eV": {"from the interior of Si": {"r2SCAN": -0.2, "HSE06": -0.21}, "from the interior of SiO₂": {"r2SCAN": null, "HSE06": null}}, "potential_step_eV": {"r2SCAN": 0.16, "HSE06": 0.15}, "lowest_site_at_the_interface": {"relaxed_in": "r2SCAN", "place": "the third atomic layer of Si", "sort": "in place of Si", "height_over_the_boundary_A": -4.4, "neighbours": "4 Si at 2.55 to 2.58 Å", "replaces_atom": 14}, "partition_energy_eV": {"inside SiO₂ less inside Si": {"r2SCAN": null, "HSE06": null}}, "at_a_lower_density_in_r2SCAN": {"dopant_density_in_1e14_per_cm2": 0.8, "segregation_energy_eV": {"from the interior of Si": -0.22, "from the interior of SiO₂": null}, "potential_step_eV": 0.08, "neighbours_at_the_interface": "4 Si at 2.54 to 2.56 Å"}, "sites": [{"relaxed_in": "r2SCAN", "place": "the interior of Si", "sort": "in place of Si", "height_over_the_boundary_A": -14.1, "neighbours": "4 Si at 2.53 to 2.56 Å", "replaces_atom": 43, "counts_as_the_interface": false, "energy_eV": {"r2SCAN": 0.2, "HSE06": 0.21}}, {"relaxed_in": "r2SCAN", "place": "the fifth atomic layer of Si", "sort": "in place of Si", "height_over_the_boundary_A": -8.3, "neighbours": "4 Si at 2.53 to 2.57 Å", "replaces_atom": 25, "counts_as_the_interface": false, "energy_eV": {"r2SCAN": 0.16}}, {"relaxed_in": "r2SCAN", "place": "the third atomic layer of Si", "sort": "in place of Si", "height_over_the_boundary_A": -4.4, "neighbours": "4 Si at 2.55 to 2.58 Å", "replaces_atom": 14, "counts_as_the_interface": true, "energy_eV": {"r2SCAN": 0.0, "HSE06": 0.0}, "potential_step_eV": {"r2SCAN": 0.16, "HSE06": 0.15}}, {"relaxed_in": "r2SCAN", "place": "the second atomic layer of Si", "sort": "in place of Si", "height_over_the_boundary_A": -2.5, "neighbours": "4 Si at 2.53 to 2.62 Å", "replaces_atom": 12, "counts_as_the_interface": true, "energy_eV": {"r2SCAN": 0.05}, "potential_step_eV": {"r2SCAN": 0.11}}, {"relaxed_in": "r2SCAN", "place": "the second atomic layer of Si", "sort": "in place of Si", "height_over_the_boundary_A": -2.5, "neighbours": "4 Si at 2.52 to 2.58 Å", "replaces_atom": 11, "counts_as_the_interface": true, "energy_eV": {"r2SCAN": 0.08}, "potential_step_eV": {"r2SCAN": 0.1}}, {"relaxed_in": "r2SCAN", "place": "the second atomic layer of Si", "sort": "in place of Si", "height_over_the_boundary_A": -2.4, "neighbours": "4 Si at 2.55 to 2.61 Å", "replaces_atom": 7, "counts_as_the_interface": true, "energy_eV": {"r2SCAN": 0.02, "HSE06": 0.01}, "potential_step_eV": {"r2SCAN": 0.16, "HSE06": 0.11}}, {"relaxed_in": "r2SCAN", "place": "the first atomic layer of Si", "sort": "in place of Si", "height_over_the_boundary_A": -0.5, "neighbours": "1 O at 2.05 Å and 3 Si at 2.57 to 2.63 Å", "replaces_atom": 4, "counts_as_the_interface": true, "energy_eV": {"r2SCAN": 0.32}, "potential_step_eV": {"r2SCAN": 0.31}}, {"relaxed_in": "r2SCAN", "place": "the interior of SiO₂", "sort": "in place of Si", "height_over_the_boundary_A": 6.4, "neighbours": "4 O at 2.00 to 2.03 Å", "replaces_atom": 112, "largest_move_of_another_atom_A": 0.6, "moment_muB": {"r2SCAN": 0.5}, "counts_as_the_interface": false, "energy_eV": {"r2SCAN": 5.33}, "raises_the_upper_ends_levels_against_the_lowers_by_eV": {"r2SCAN": 2.56}}, {"relaxed_in": "r2SCAN", "place": "the interior of SiO₂", "sort": "in place of Si", "height_over_the_boundary_A": 8.3, "neighbours": "4 O at 2.00 to 2.03 Å", "replaces_atom": 110, "moment_muB": {"r2SCAN": 0.5}, "counts_as_the_interface": false, "energy_eV": {"r2SCAN": 5.49}, "raises_the_upper_ends_levels_against_the_lowers_by_eV": {"r2SCAN": 2.54}}, {"relaxed_in": "r2SCAN", "place": "the interior of SiO₂", "sort": "as an interstitial", "height_over_the_boundary_A": 9.2, "neighbours": "5 O at 2.73 to 3.09 Å and 1 Si at 3.92 Å", "moment_muB": {"r2SCAN": 0.7}, "counts_as_the_interface": false, "energy_eV": {"r2SCAN": 1.03}, "raises_the_upper_ends_levels_against_the_lowers_by_eV": {"r2SCAN": -2.25}}], "change_in_an_electrons_potential_energy": {"about": "In r²SCAN, with the dopant on that lowest site: the median over the other atoms in slices of 4 Å, against the deep atoms of Si.", "height_over_the_boundary_A": [-30, -27, -23, -18, -13, -9, -6, -2, 2, 6, 10, 14, 16], "eV": [-0.01, -0.01, 0.0, 0.0, 0.03, 0.08, 0.1, 0.14, 0.14, 0.16, 0.16, 0.16, 0.16]}, "why_null": ["For r²SCAN's segregation energy from SiO₂, HSE06's segregation energy from SiO₂, r²SCAN's partition energy, HSE06's partition energy and the lower density's energy from SiO₂: inside SiO₂ the dopant trades charge with Si, so that its energy there is largely that of charging the slab, and depends on its depth."], "structures": {"about": "Cartesian positions in Å, both relaxed in r²SCAN. The doped one has the lowest site at the interface, and began from PET-MAD's relaxed structure. Atoms count from 1.", "cell": [[6.668, 0.0, 0.0], [0.0, 9.4299, 0.0], [0.0, 0.0, 60.9829]], "boundary_z": 37.24, "held_atoms": [91, 92, 93, 94, 95, 96, 97, 98, 99, 100, 101, 102, 104, 106, 117, 118, 125, 126, 127, 128, 137, 143, 154, 155, 166], "clean": ["Si 4.571 6.279 36.645", "Si 4.229 8.581 36.469", "Si 6.435 0.035 36.541", "Si 2.240 3.144 36.678", "Si 2.342 5.548 36.614", "Si 6.650 2.376 36.576", "Si 3.304 2.419 34.663", "Si 5.580 3.126 34.613", "Si 3.209 0.052 34.579", "Si 1.186 6.282 34.656", "Si 5.652 5.469 34.716", "Si 0.985 8.660 34.629", "Si 2.216 3.166 32.716", "Si 4.475 6.299 32.797", "Si 4.385 8.659 32.703", "Si 2.254 5.518 32.715", "Si 6.608 0.000 32.681", "Si 0.001 2.353 32.690", "Si 5.564 5.518 30.839", "Si 5.549 3.158 30.787", "Si 1.079 8.649 30.774", "Si 1.122 6.297 30.797", "Si 3.300 0.005 30.772", "Si 3.328 2.365 30.798", "Si 4.448 6.295 28.897", "Si 4.425 8.651 28.858", "Si 6.644 0.012 28.855", "Si 2.217 3.151 28.871", "Si 2.225 5.507 28.873", "Si 6.659 2.371 28.864", "Si 3.327 2.365 26.945", "Si 5.549 3.153 26.941", "Si 3.319 0.007 26.935", "Si 1.109 6.295 26.949", "Si 5.553 5.510 26.962", "Si 1.097 8.653 26.938", "Si 2.216 3.151 25.020", "Si 4.441 6.294 25.031", "Si 4.435 8.651 25.015", "Si 2.218 5.509 25.023", "Si 6.657 0.008 25.014", "Si 6.661 2.366 25.018", "Si 5.551 5.508 23.102", "Si 5.550 3.151 23.094", "Si 1.103 8.651 23.092", "Si 1.106 6.293 23.097", "Si 3.326 0.007 23.091", "Si 3.328 2.364 23.095", "Si 4.440 6.293 21.175", "Si 4.439 8.650 21.168", "Si 6.661 0.006 21.167", "Si 2.217 3.149 21.170", "Si 2.217 5.507 21.172", "Si 6.662 2.364 21.169", "Si 3.329 2.363 19.245", "Si 5.552 3.149 19.244", "Si 3.329 0.005 19.243", "Si 1.107 6.292 19.246", "Si 5.552 5.506 19.248", "Si 1.106 8.649 19.244", "Si 2.219 3.148 17.320", "Si 4.442 6.291 17.322", "Si 4.441 8.648 17.319", "Si 2.219 5.505 17.321", "Si 6.664 0.004 17.319", "Si 6.664 2.362 17.320", "Si 5.553 5.504 15.397", "Si 5.554 3.147 15.395", "Si 1.108 8.648 15.395", "Si 1.108 6.290 15.396", "Si 3.331 0.003 15.394", "Si 3.331 2.361 15.396", "Si 4.443 6.289 13.471", "Si 4.443 8.647 13.470", "Si 6.666 0.003 13.470", "Si 2.220 3.146 13.470", "Si 2.220 5.503 13.471", "Si 6.666 2.360 13.471", "Si 3.333 2.359 11.547", "Si 5.555 3.145 11.547", "Si 3.332 0.002 11.546", "Si 1.109 6.289 11.547", "Si 5.555 5.502 11.547", "Si 1.110 8.646 11.547", "Si 2.221 3.145 9.626", "Si 4.443 6.288 9.626", "Si 4.446 8.644 9.626", "Si 2.223 5.501 9.627", "Si 6.666 0.002 9.626", "Si 0.001 2.357 9.626", "Si 5.557 5.501 7.713", "Si 5.557 3.143 7.713", "Si 1.111 8.644 7.713", "Si 1.111 6.287 7.713", "Si 3.334 0.000 7.713", "Si 3.334 2.357 7.713", "H 4.857 5.996 6.500", "H 6.257 2.648 6.500", "H 0.411 9.139 6.500", "H 1.811 5.792 6.500", "H 4.034 8.935 6.500", "H 2.634 2.852 6.500", "Si 4.274 1.048 41.180", "Si 6.272 7.637 53.025", "Si 4.802 2.743 46.006", "Si 1.332 0.347 51.787", "Si 0.425 6.705 47.900", "Si 3.953 4.402 43.784", "Si 2.494 8.519 49.244", "Si 0.577 8.476 45.537", "Si 4.828 5.593 39.703", "Si 6.190 1.071 43.746", "Si 1.871 2.492 42.396", "Si 2.249 1.293 47.078", "Si 6.578 4.804 42.022", "Si 1.967 6.720 43.481", "Si 3.644 4.397 51.388", "Si 1.376 5.058 53.202", "Si 4.918 6.892 50.216", "Si 0.308 3.654 47.938", "Si 3.022 7.815 40.930", "Si 0.970 3.230 50.886", "Si 4.476 2.793 38.754", "Si 1.809 8.033 38.304", "H 2.606 0.671 52.447", "H 4.770 3.609 51.876", "H 1.354 4.396 54.510", "H 5.333 7.725 54.144", "O 3.150 8.764 37.726", "O 1.012 1.420 43.235", "O 1.479 2.662 47.446", "O 5.158 1.238 42.516", "O 6.112 6.730 49.164", "O 3.151 2.434 37.880", "O 2.795 1.695 41.339", "O 1.851 7.340 48.343", "O 2.905 5.140 52.645", "O 1.627 7.459 44.861", "O 4.143 4.142 39.559", "O 6.168 5.502 40.614", "O 6.495 7.634 46.705", "O 0.851 3.527 41.676", "O 5.483 7.236 51.678", "O 4.911 1.679 39.835", "O 5.569 3.108 47.370", "O 1.568 8.754 50.550", "O 3.301 5.856 43.693", "O 0.481 8.817 37.865", "O 3.603 1.708 46.306", "O 6.211 9.009 44.397", "O 5.806 2.084 44.934", "O 5.246 4.325 42.812", "O 2.604 0.478 48.426", "O 0.521 4.199 52.108", "O 0.326 9.074 52.838", "O 2.570 3.403 50.676", "O 1.343 0.333 46.149", "O 1.835 8.144 39.901", "O 2.863 3.289 43.377", "O 5.754 3.048 37.795", "O 0.614 5.165 47.426", "O 4.194 8.904 40.903", "O 3.713 6.426 40.514", "O 0.188 3.654 49.548", "O 2.327 7.825 42.374", "O 0.743 6.530 53.349", "O 4.311 4.130 45.334", "O 1.723 6.467 37.855", "O 0.627 1.699 51.241", "O 3.970 8.090 49.709", "O 5.160 6.146 38.209", "O 4.092 5.506 50.300", "O 0.724 5.819 42.975"], "doped": ["Si 4.658 6.274 36.691", "Si 4.247 8.573 36.404", "Si 6.462 0.012 36.491", "Si 2.282 3.156 36.638", "Si 2.426 5.548 36.567", "Si 6.703 2.338 36.555", "Si 3.330 2.460 34.614", "Si 5.643 3.089 34.591", "Si 3.217 0.092 34.524", "Si 1.253 6.277 34.616", "Si 5.753 5.412 34.849", "Si 0.992 8.662 34.552", "Si 2.244 3.155 32.629", "In 4.532 6.290 32.784", "Si 4.353 8.830 32.607", "Si 2.088 5.478 32.594", "Si 6.616 0.011 32.593", "Si 0.017 2.365 32.608", "Si 5.574 5.459 30.586", "Si 5.578 3.124 30.656", "Si 1.066 8.651 30.667", "Si 1.096 6.291 30.645", "Si 3.285 0.042 30.646", "Si 3.325 2.394 30.665", "Si 4.439 6.286 28.715", "Si 4.420 8.646 28.742", "Si 6.647 -0.012 28.726", "Si 2.211 3.166 28.739", "Si 2.221 5.515 28.718", "Si 6.669 2.337 28.728", "Si 3.324 2.359 26.818", "Si 5.547 3.146 26.816", "Si 3.317 0.001 26.813", "Si 1.098 6.290 26.800", "Si 5.545 5.504 26.789", "Si 1.095 8.641 26.802", "Si 2.213 3.143 24.890", "Si 4.433 6.289 24.871", "Si 4.430 8.647 24.885", "Si 2.213 5.499 24.879", "Si 6.652 0.003 24.883", "Si 6.656 2.360 24.886", "Si 5.546 5.503 22.950", "Si 5.546 3.146 22.961", "Si 1.099 8.646 22.959", "Si 1.100 6.289 22.957", "Si 3.322 0.002 22.959", "Si 3.323 2.359 22.962", "Si 4.435 6.289 21.028", "Si 4.434 8.646 21.034", "Si 6.658 0.001 21.033", "Si 2.213 3.145 21.036", "Si 2.213 5.503 21.032", "Si 6.658 2.359 21.035", "Si 3.324 2.359 19.110", "Si 5.548 3.145 19.110", "Si 3.325 0.002 19.109", "Si 1.103 6.288 19.107", "Si 5.548 5.502 19.105", "Si 1.102 8.646 19.109", "Si 2.215 3.145 17.185", "Si 4.438 6.288 17.181", "Si 4.437 8.646 17.184", "Si 2.215 5.502 17.183", "Si 6.661 0.001 17.183", "Si 6.660 2.359 17.185", "Si 5.551 5.502 15.258", "Si 5.551 3.145 15.259", "Si 1.105 8.645 15.259", "Si 1.106 6.288 15.258", "Si 3.328 0.001 15.259", "Si 3.328 2.359 15.260", "Si 4.441 6.288 13.333", "Si 4.440 8.645 13.335", "Si 6.664 0.001 13.334", "Si 2.218 3.144 13.335", "Si 2.218 5.502 13.334", "Si 6.663 2.358 13.335", "Si 3.331 2.358 11.412", "Si 5.553 3.144 11.411", "Si 3.330 0.001 11.411", "Si 1.108 6.287 11.411", "Si 5.554 5.501 11.411", "Si 1.109 8.644 11.412", "Si 2.220 3.144 9.490", "Si 4.443 6.288 9.490", "Si 4.445 8.643 9.491", "Si 2.222 5.500 9.491", "Si 6.665 0.001 9.490", "Si 0.000 2.357 9.491", "Si 5.557 5.501 7.577", "Si 5.557 3.143 7.577", "Si 1.111 8.644 7.577", "Si 1.111 6.287 7.577", "Si 3.334 0.000 7.577", "Si 3.334 2.357 7.577", "H 4.857 5.996 6.365", "H 6.257 2.648 6.365", "H 0.411 9.139 6.365", "H 1.811 5.792 6.365", "H 4.034 8.935 6.365", "H 2.634 2.852 6.365", "Si 4.265 1.036 41.173", "Si 6.272 7.637 53.025", "Si 4.801 2.744 46.003", "Si 1.332 0.347 51.787", "Si 0.425 6.706 47.900", "Si 3.936 4.402 43.794", "Si 2.494 8.519 49.245", "Si 0.575 8.485 45.539", "Si 4.841 5.598 39.743", "Si 6.183 1.069 43.739", "Si 1.865 2.489 42.401", "Si 2.251 1.296 47.081", "Si 6.568 4.795 42.058", "Si 1.950 6.713 43.490", "Si 3.644 4.397 51.388", "Si 1.376 5.058 53.202", "Si 4.918 6.892 50.216", "Si 0.312 3.655 47.937", "Si 2.999 7.791 40.922", "Si 0.970 3.230 50.885", "Si 4.519 2.779 38.732", "Si 1.837 8.015 38.249", "H 2.606 0.671 52.447", "H 4.770 3.609 51.876", "H 1.354 4.396 54.510", "H 5.333 7.725 54.144", "O 3.158 8.768 37.651", "O 1.009 1.406 43.230", "O 1.489 2.668 47.451", "O 5.158 1.230 42.503", "O 6.110 6.732 49.162", "O 3.200 2.451 37.836", "O 2.796 1.705 41.340", "O 1.851 7.340 48.343", "O 2.905 5.140 52.645", "O 1.639 7.484 44.859", "O 4.210 4.130 39.544", "O 6.173 5.528 40.666", "O 6.499 7.634 46.702", "O 0.840 3.523 41.688", "O 5.483 7.236 51.678", "O 4.898 1.646 39.816", "O 5.578 3.105 47.363", "O 1.566 8.753 50.550", "O 3.296 5.863 43.693", "O 0.489 8.758 37.805", "O 3.608 1.703 46.310", "O 6.202 9.012 44.403", "O 5.797 2.092 44.918", "O 5.225 4.306 42.819", "O 2.604 0.478 48.428", "O 0.521 4.199 52.108", "O 0.326 9.074 52.838", "O 2.569 3.404 50.675", "O 1.335 0.344 46.154", "O 1.862 8.134 39.844", "O 2.842 3.289 43.394", "O 5.811 3.002 37.783", "O 0.615 5.167 47.427", "O 4.168 8.885 40.929", "O 3.692 6.389 40.551", "O 0.186 3.653 49.548", "O 2.251 7.791 42.340", "O 0.743 6.530 53.349", "O 4.297 4.132 45.344", "O 1.775 6.449 37.804", "O 0.627 1.699 51.241", "O 3.969 8.091 49.711", "O 5.175 6.212 38.278", "O 4.093 5.506 50.300", "O 0.704 5.782 43.048"]}, "notes_on_the_results": {"warnings": ["The doped cell has a partly filled band. So its step includes the band bending in Si by any carriers that balance the dopant's charge, and isn't a change in the band offset."]}, "run_times": ["r²SCAN relaxation in our DFT code, 48 runs (173 to 346 atoms): 79 to 1,426 s each on 16 vCPUs (AMD EPYC, Intel Xeon).", "search of the dopant's sites with the learned potential PET-MAD (173 atoms): 827 s on 16 vCPUs (AMD EPYC).", "r²SCAN single point in our DFT code, 27 runs (2 to 346 atoms): 4 to 458 s each on 16 vCPUs (AMD EPYC, Intel Xeon).", "r²SCAN single point in our DFT code, 3 runs (173 to 174 atoms): 477 to 696 s each on 32 vCPUs (AMD EPYC).", "HSE06 single point in our DFT code, 4 runs (173 atoms): 136 to 179 s each on 32 vCPUs (AMD EPYC).", "HSE06 single point in our DFT code, 4 runs (173 atoms): 112 to 151 s each on 16 vCPUs (AMD EPYC).", "r²SCAN band edges of a bulk crystal in our DFT code, 2 runs (2 atoms): 4 to 5 s each on 16 vCPUs (AMD EPYC).", "HSE06 band edges of a bulk crystal in our DFT code (2 atoms): 6 s on 16 vCPUs (AMD EPYC)."]}